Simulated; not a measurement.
{"material": "Sr(111) on ThO₂(111) (fluorite structure)", "family": "metal films on oxides and halides", "design": {"metal": "Sr(111)", "substrate": "ThO2(111)"}, "interface": "Sr(111) on ThO₂(111) (fluorite structure)", "metal_structure": "fcc", "model": "A clean film on a clean face, at 0 K. It is strained to a common cell with at least six of its atoms to a layer, and never to a smaller one or a multiple of that, even where the two lattices match, so it usually meets the face at many different sites. The work of adhesion is the work to part them, or twice the metal's surface energy if that is less. The contact angle follows from it by the Young–Dupré equation.", "method": "r²SCAN+rVV10 with PAW at 450 eV, in the DFT code. The learned potential PET-MAD searched for the face's reconstruction and the film's placing, and DFT relaxed the lowest that it found, with the ceramic's lower half held and the film's outer layers rigid. There is no dipole correction. The metal's surface energy is for the film's own strain, by r²SCAN+rVV10, with its own PAW datasets and a smooth cutoff centred on 300 eV. The crystal was strained in the plane as the film is, and its planes' spacing was relaxed. A slab of eight such planes, with one cell in the plane and so no room to reconstruct, was relaxed, and counted from that crystal. With no strain that method gives 0.43 J/m², against 0.43 at 450 eV in the DFT code. Each material's crystal, the ceramic's surface energy and an insulator's band edges were calculated once beforehand, and aren't among this design's timed runs. The crystals and edges are from the DFT code, and a surface energy whose method isn't given above is from the DFT code.", "check_against_measurements": {"summary": "The work of adhesion was compared with published wetting, mostly read at second hand (Harding 1970, Ogino 1973, Li 1992, Gladkikh 2015, and others). Nearly all is of liquid drops, whose works were divided by 0.78, the median ratio of the liquids' measured tensions to the calculated surface energies. On 46 pairs, changes were 0.73 J/m² off, against 0.84 for predicting none, but changes of substrate alone were no better than predicting none, and Fe, Co and Ni on silica came out about 1 J/m² too low. So the least change is supported only for a change of metal. A single contact angle, fitted to all pairs, does better, at 0.60. Pairs that reacted in the laboratory were left out, though some are allowed here, such as Ti on MgO. The angle was not scored, and the height and the barrier are unchecked. Three pairs that were found later, on Y₂O₃ and BaTiO₃, were missed by 0.4 to 0.6 J/m², and leave those figures nearly as they are. Only 16 of the listed crystals were compared, so the rest are unchecked, as are films of Sb, Bi and compounds.", "properties": {"work of adhesion": {"bar": "missed, with an error in a change of 0.73 J/m² where at most 0.45 was allowed, and 73% of signs right where 80% were needed", "least_change_taken_as_resolved": "0.8 J/m²"}}, "failed": {"a work of adhesion's change between two substrates": "an error in a change of 0.68 J/m², against a bar of 0.45 and 0.60 for predicting no change"}}, "caution": "Some of these results are doubtful; see the notes after them.", "work_of_adhesion_J_per_m2": 0.59, "work_to_part_J_per_m2": 0.59, "work_to_part_before_sides_relax_J_per_m2": 0.89, "work_to_part_by_PET_MAD_J_per_m2": 0.62, "given_back_as_sides_relax_J_per_m2": {"film": 0.24, "ceramic": 0.06}, "contact_angle_degrees": 59, "metal_surface_energy_J_per_m2": 0.39, "ceramic_surface_energy_mean_of_both_faces_J_per_m2": 1.17, "first_layer_above_highest_ceramic_atom_angstrom": 2.47, "first_layer_to_nearest_ceramic_atom": {"Sr–O": {"least_angstrom": 2.45, "mean_angstrom": 2.49, "film_atoms": 7, "film_atoms_near_the_least": 7, "near_means_within_angstrom": 0.35}, "Sr–Th": {"least_angstrom": 3.9, "mean_angstrom": 3.99, "film_atoms": 7, "film_atoms_near_the_least": 7, "near_means_within_angstrom": 0.35}}, "in_the_top_angstrom_of_a_cell_of_the_bare_face": "1 O and 1 Th", "area_angstrom2": 121.6, "film_principal_strains": [0.0444, 0.0444], "angle_as_laid_between_film_shortest_in_plane_bond_and_face_shortest_repeat_degrees": 19.1, "k_mesh": [3, 3, 1], "electron_barrier_with_HSE06_edges_eV": 1.02, "ceramic_HSE06_gap_on_its_mesh_eV": 6.26, "barrier_range_over_the_middle_atoms_eV": 0.27, "barrier_definition": "The bulk's HSE06 conduction edge, lined up on the electrostatic potential at the slab's middle atoms, less the slab's r²SCAN+rVV10 Fermi level. The range is the span of those atoms' line-ups. That span is between single sites of a thin, relaxed slab, and isn't the mean's error. In 173 test designs the innermost atoms alone moved the mean by at most about 0.25 eV.", "bulk_HSE06_and_r2SCAN_edges_seconds_on_16_CPUs": 8, "registry": "Every atom of the first layer ends atop one O of the ceramic, within 0.33 Å sideways.", "structure_relaxed_by_PET_MAD": {"cell_angstrom": [[5.926, 10.264, 0.0], [-11.852, 0.0, 0.0], [0.0, 0.0, 31.952]], "elements": ["O", "O", "O", "O", "O", "O", "O", "O", "O", "Th", "Th", "Th", "Th", "Th", "Th", "Th", "Th", "Th", "O", "O", "O", "O", "O", "O", "O", "O", "O", "O", "O", "O", "O", "O", "O", "O", "O", "O", "Th", "Th", "Th", "Th", "Th", "Th", "Th", "Th", "Th", "O", "O", "O", "O", "O", "O", "O", "O", "O", "O", "O", "O", "O", "O", "O", "O", "O", "O", "Th", "Th", "Th", "Th", "Th", "Th", "Th", "Th", "Th", "O", "O", "O", "O", "O", "O", "O", "O", "O", "Sr", "Sr", "Sr", "Sr", "Sr", "Sr", "Sr", "Sr", "Sr", "Sr", "Sr", "Sr", "Sr", "Sr", "Sr", "Sr", "Sr", "Sr", "Sr", "Sr", "Sr", "Sr", "Sr", "Sr", "Sr", "Sr", "Sr", "Sr"], "positions_angstrom": [[-3.952, 2.282, 5.5], [-1.977, 5.703, 5.5], [-0.001, 9.124, 5.5], [-0.001, 2.282, 5.5], [1.974, 5.703, 5.5], [3.949, 9.124, 5.5], [-7.902, 2.282, 5.5], [-5.927, 5.703, 5.5], [-3.952, 9.124, 5.5], [-5.928, 1.142, 6.263], [-3.953, 4.563, 6.263], [-1.977, 7.984, 6.263], [-1.977, 1.142, 6.263], [-0.002, 4.563, 6.263], [1.973, 7.984, 6.263], [-9.878, 1.142, 6.263], [-7.903, 4.563, 6.263], [-5.928, 7.984, 6.263], [-7.902, -0.0, 7.082], [-5.927, 3.421, 7.082], [-3.952, 6.842, 7.082], [-3.952, -0.0, 7.082], [-1.977, 3.421, 7.082], [-0.001, 6.842, 7.082], [-0.001, -0.0, 7.082], [1.974, 3.421, 7.082], [3.949, 6.842, 7.082], [-5.926, 1.14, 8.637], [-3.951, 4.561, 8.637], [-1.975, 7.982, 8.637], [-1.975, 1.14, 8.637], [-0.0, 4.561, 8.637], [1.975, 7.982, 8.637], [-9.876, 1.14, 8.637], [-7.901, 4.561, 8.637], [-5.926, 7.982, 8.637], [-7.901, 0.0, 9.46], [-5.926, 3.421, 9.46], [-3.95, 6.842, 9.46], [-3.95, 0.0, 9.46], [-1.975, 3.421, 9.46], [-0.0, 6.842, 9.46], [0.0, 0.0, 9.46], [1.975, 3.421, 9.46], [3.95, 6.842, 9.46], [-3.951, 2.282, 10.346], [-1.956, 5.695, 10.328], [0.0, 9.121, 10.338], [-0.007, 2.305, 10.34], [1.972, 5.674, 10.327], [3.953, 9.123, 10.34], [-7.901, 2.306, 10.335], [-5.952, 5.696, 10.323], [-3.952, 9.122, 10.323], [-7.886, 0.056, 11.878], [-5.915, 3.404, 11.937], [-3.961, 6.79, 11.837], [-3.948, 0.02, 11.923], [-1.995, 3.402, 11.943], [0.045, 6.828, 11.898], [-11.872, 0.058, 11.886], [-9.888, 3.397, 11.957], [-7.963, 6.832, 11.899], [-3.951, 2.283, 12.708], [-1.979, 5.726, 12.666], [-0.019, 9.116, 12.673], [-0.012, 2.276, 12.707], [1.962, 5.695, 12.694], [3.962, 9.122, 12.678], [-7.899, 2.275, 12.693], [-5.947, 5.729, 12.659], [-3.957, 9.09, 12.63], [-5.93, 1.121, 13.622], [-3.966, 4.66, 13.634], [-2.0, 7.984, 13.31], [-1.967, 1.124, 13.652], [-0.036, 4.582, 13.629], [1.965, 7.99, 13.636], [-9.871, 1.054, 13.627], [-7.907, 4.578, 13.604], [-5.921, 7.984, 13.317], [-3.87, 11.089, 16.034], [-4.044, 4.93, 16.046], [0.039, 11.362, 16.055], [-7.843, 11.384, 16.129], [-2.033, 14.835, 16.043], [-9.881, 7.947, 16.079], [-6.023, 14.844, 16.106], [-1.081, 12.993, 19.534], [-1.822, 8.261, 18.827], [3.216, 14.311, 19.608], [-5.343, 11.623, 19.631], [-6.206, 7.373, 19.029], [-9.625, 10.086, 19.617], [-4.325, 15.918, 19.613], [0.628, 14.932, 22.95], [-0.218, 10.534, 22.95], [-1.065, 6.135, 22.95], [-3.604, 13.466, 22.95], [-4.451, 9.067, 22.95], [-7.837, 12.0, 22.95], [-8.684, 7.601, 22.95], [-2.758, 11.022, 26.452], [-3.604, 6.624, 26.452], [1.475, 12.489, 26.452], [-6.991, 9.556, 26.452], [-1.911, 15.421, 26.452], [-11.223, 8.09, 26.452], [-6.144, 13.955, 26.452]]}, "structure_relaxed_by_DFT": {"cell_angstrom": [[5.926, 10.264, 0.0], [-11.852, 0.0, 0.0], [0.0, 0.0, 31.952]], "elements": ["O", "O", "O", "O", "O", "O", "O", "O", "O", "Th", "Th", "Th", "Th", "Th", "Th", "Th", "Th", "Th", "O", "O", "O", "O", "O", "O", "O", "O", "O", "O", "O", "O", "O", "O", "O", "O", "O", "O", "Th", "Th", "Th", "Th", "Th", "Th", "Th", "Th", "Th", "O", "O", "O", "O", "O", "O", "O", "O", "O", "O", "O", "O", "O", "O", "O", "O", "O", "O", "Th", "Th", "Th", "Th", "Th", "Th", "Th", "Th", "Th", "O", "O", "O", "O", "O", "O", "O", "O", "O", "Sr", "Sr", "Sr", "Sr", "Sr", "Sr", "Sr", "Sr", "Sr", "Sr", "Sr", "Sr", "Sr", "Sr", "Sr", "Sr", "Sr", "Sr", "Sr", "Sr", "Sr", "Sr", "Sr", "Sr", "Sr", "Sr", "Sr", "Sr"], "positions_angstrom": [[-3.952, 2.282, 5.5], [-1.977, 5.703, 5.5], [-0.001, 9.124, 5.5], [-0.001, 2.282, 5.5], [1.974, 5.703, 5.5], [3.949, 9.124, 5.5], [-7.902, 2.282, 5.5], [-5.927, 5.703, 5.5], [-3.952, 9.124, 5.5], [-5.928, 1.142, 6.263], [-3.953, 4.563, 6.263], [-1.977, 7.984, 6.263], [-1.977, 1.142, 6.263], [-0.002, 4.563, 6.263], [1.973, 7.984, 6.263], [-9.878, 1.142, 6.263], [-7.903, 4.563, 6.263], [-5.928, 7.984, 6.263], [-7.902, -0.0, 7.082], [-5.927, 3.421, 7.082], [-3.952, 6.842, 7.082], [-3.952, -0.0, 7.082], [-1.977, 3.421, 7.082], [-0.001, 6.842, 7.082], [-0.001, -0.0, 7.082], [1.974, 3.421, 7.082], [3.949, 6.842, 7.082], [-5.926, 1.14, 8.637], [-3.951, 4.561, 8.637], [-1.975, 7.982, 8.637], [-1.975, 1.14, 8.637], [-0.0, 4.561, 8.637], [1.975, 7.982, 8.637], [-9.876, 1.14, 8.637], [-7.901, 4.561, 8.637], [-5.926, 7.982, 8.637], [-7.901, 0.0, 9.46], [-5.926, 3.421, 9.46], [-3.95, 6.842, 9.46], [-3.95, 0.0, 9.46], [-1.975, 3.421, 9.46], [0.0, 6.842, 9.46], [0.0, 0.0, 9.46], [1.975, 3.421, 9.46], [3.95, 6.842, 9.46], [-3.95, 2.282, 10.294], [-1.96, 5.695, 10.28], [0.001, 9.124, 10.291], [-0.005, 2.299, 10.286], [1.972, 5.677, 10.274], [3.953, 9.124, 10.291], [-7.899, 2.3, 10.285], [-5.947, 5.696, 10.277], [-3.95, 9.122, 10.281], [-7.887, 0.051, 11.836], [-5.909, 3.413, 11.882], [-3.956, 6.796, 11.798], [-3.944, 0.014, 11.871], [-1.992, 3.409, 11.885], [0.044, 6.834, 11.845], [-11.858, 0.052, 11.838], [-9.883, 3.392, 11.904], [-7.956, 6.837, 11.848], [-3.943, 2.289, 12.699], [-1.969, 5.728, 12.648], [-0.02, 9.117, 12.665], [-0.002, 2.274, 12.697], [1.962, 5.694, 12.683], [3.968, 9.118, 12.667], [-7.892, 2.278, 12.688], [-5.948, 5.733, 12.644], [-3.952, 9.087, 12.624], [-5.922, 1.127, 13.529], [-3.961, 4.658, 13.539], [-1.988, 7.983, 13.249], [-1.949, 1.119, 13.545], [-0.034, 4.591, 13.525], [1.967, 7.981, 13.542], [-9.864, 1.038, 13.541], [-7.899, 4.585, 13.504], [-5.92, 7.988, 13.251], [-3.84, 11.116, 15.983], [-4.039, 4.977, 15.964], [0.078, 11.426, 16.018], [-7.83, 11.39, 16.073], [-2.046, 14.835, 15.995], [-9.896, 7.948, 16.019], [-6.01, 14.835, 16.054], [-1.1, 13.018, 19.52], [-1.793, 8.32, 18.777], [3.167, 14.315, 19.54], [-5.341, 11.684, 19.57], [-6.219, 7.399, 18.933], [-9.62, 10.092, 19.58], [-4.343, 15.933, 19.581], [0.627, 14.94, 22.88], [-0.22, 10.541, 22.88], [-1.066, 6.142, 22.88], [-3.606, 13.474, 22.88], [-4.452, 9.075, 22.88], [-7.838, 12.007, 22.88], [-8.685, 7.608, 22.88], [-2.759, 11.03, 26.382], [-3.606, 6.631, 26.382], [1.474, 12.496, 26.382], [-6.992, 9.564, 26.382], [-1.913, 15.428, 26.382], [-11.225, 8.097, 26.382], [-6.145, 13.962, 26.382]]}, "notes_on_the_results": {"warnings": ["The first layer's atoms have moved sideways against one another by 1.4 Å in rms, so that layer has turned or rearranged under the rest of the film, and the results are for that structure. In PET-MAD this placing takes 0.62 J/m² to part, against a median of 0.58 for all 16.", "To fit the cell, the film's area is enlarged by over 5%. The metal's surface energy is that strained film's. The comparison with measurements used unstrained ones, so it doesn't test this one.", "The work to part, the contact angle and any cap on the work of adhesion are the strained film's too. A thick film or a drop would shed the strain, and its values would need a less strained cell."]}, "run_times": ["search of a film's placings with PET-MAD (109 atoms): 162 s on 16 vCPUs (AMD EPYC).", "r²SCAN+rVV10 relaxation of a slab, 6 runs (28 to 109 atoms): 35 to 577 s each on 16 vCPUs (AMD EPYC).", "r²SCAN+rVV10 levels of a slab (109 atoms): 114 s on 16 vCPUs (AMD EPYC).", "r²SCAN+rVV10 relaxation of a metal's crystal and slab, 2 runs (1 to 8 atoms): 8 to 11 s each on 16 vCPUs (AMD EPYC)."]}